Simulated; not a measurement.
{"formula": "CoBr2", "space_group": "P-3m1", "property": "the gap in a hybrid made for molecules, with unscreened exchange at long range", "method": {"name": "a long-range corrected hybrid, starting from the crystal as relaxed in r²SCAN+U+rVV10 (U = 2.3 eV on Co)", "program": "dft", "settings": {"hybrid": "CAM-B3LYP"}, "run_in": "CAM-B3LYP", "as_run": ["The DFT code calculated the crystal as relaxed in r²SCAN+U+rVV10, with no atom moved and in its magnetic order, in CAM-B3LYP, which has 19% exact exchange at short range and 65% at long range, with parameters fitted to molecules."], "in_general": "CAM-B3LYP (Yanai et al., 2004) and LC-ωPBE (Vydrov and Scuseria, 2006) lack a crystal's screening. Spin–orbit coupling and zero-point motion are left out. Allowing for those, in our tests CAM-B3LYP's gaps were 1 to 3 eV too wide in semiconductors and main-group oxides, and LC-ωPBE's 4 to 5, reaching 5 and 7 with partly filled d shells. CAM-B3LYP was within about 1 eV in alkali halides and alkaline-earth fluorides. The DFT code gives the levels and the moments. Our own scripts find the band edges, taking levels between the k-mesh's points from a like hybrid of shorter range."}, "values": {"band_gap_by_CAM-B3LYP_in_eV": 6.45}, "structure": {"cell": {"a": 3.745, "c": 6.101}, "sites": [["Co", "1a", 0, 0, 0], ["Br", "2d", "1/3", "2/3", 0.2356]], "relaxed_in": "r²SCAN+U+rVV10 (U = 2.3 eV on Co)", "starting_structure": "a calculated one from the Materials Project"}, "notes_on_the_results": {"notes": ["The DFT code calculated the crystal as relaxed in r²SCAN+U+rVV10, with no atom moved and in its magnetic order, in CAM-B3LYP, which has 19% exact exchange at short range and 65% at long range, with parameters fitted to molecules.", "Band gap (CAM-B3LYP): 6.45 eV, direct. That is in the zone of the magnetic cell, which is twice as large as the crystal's primitive cell and folds its bands. r²SCAN+U+rVV10's own gap is 2.66 eV, and direct.", "Moments in CAM-B3LYP: Co 2.67 (2.66 before) μB, with a net moment of 0.00 μB per formula unit."]}, "run_times": {"this_calculation": ["CAM-B3LYP single point (6 atoms, 72 k-points, spin-polarised): 66 s on 16 vCPUs (Intel Xeon).", "The DFT code, double-range-separated hybrid single point with band energies (6 atoms, 72 k-points, bands at 1 k-point, spin-polarised): 82 s on 16 vCPUs (Intel Xeon).", "Together these used 39 vCPU-minutes."]}}